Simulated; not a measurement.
{"formula": "Na4MgNi4O10", "space_group": "P1", "property": "Bader charges", "method": {"name": "r²SCAN+U (U = 2.4 eV on Ni), with Bader's analysis of the density", "program": "our DFT code", "known_error": "In our tests on over 100 crystals, our DFT code's and VASP's mean charges of an element differed by 0.01 e in the median, and by about 0.3 e at most, in perchlorates, where our DFT code's match a calculation with all the electrons."}, "notes": ["Sites are numbered by element in the order of the structure's list, and are given only where an element's atoms differ by 0.05 e or more.", "A Bader charge is not an oxidation state: in a salt it's usually smaller, and in an alloy it also counts how the atoms share the space.", "Our own script averages the atoms' charges, and gives any maximum of the density on a bond between two like atoms of a non-metal or metalloid to those atoms.", "The remaining notes are on the crystal's structure and ground state.", "In our tests on oxides, the gap in r²SCAN with a U missed measured ones by 0.5 eV on average, and was about as often too wide as too narrow.", "r²SCAN+U can choose the wrong magnetic order, or give one to a crystal that really has none."], "caution": "The crystal's structure or ground state is in some doubt; see the notes after the results.", "values": {"mean_charges_e": {"Na": 0.87, "Mg": 1.74, "Ni": 1.47, "O": -1.11}, "charges_of_unlike_sites_e": {"Ni1": 1.43, "Ni2": 1.52, "Ni3": 1.42, "Ni4": 1.52, "O1": -1.15, "O2": -1.15, "O3": -0.99, "O4": -1.14, "O5": -1.04, "O6": -1.28, "O7": -1.07, "O8": -1.15, "O9": -1.09, "O10": -1.05}, "mean_basin_volumes_Å3": {"Na": 7.8, "Mg": 4.4, "Ni": 7.3, "O": 12.9}}, "structure": {"cell": {"a": 4.966, "b": 6.27, "c": 6.96, "alpha": 109.45, "beta": 96.54, "gamma": 104.39}, "sites": [["Na", "1a", 0, 0, 0], ["Na", "1a", 0.1949, 0.4328, 0.4415], ["Na", "1a", 0.5845, 0.1939, 0.2041], ["Na", "1a", 0.787, 0.6286, 0.6313], ["Mg", "1a", 0.3952, 0.3136, 0.8164], ["Ni", "1a", 0.1921, 0.9149, 0.4149], ["Ni", "1a", 0.5918, 0.7105, 0.2171], ["Ni", "1a", 0.7924, 0.1202, 0.6158], ["Ni", "1a", 0.9904, 0.5115, 0.0224], ["O", "1a", 0.0697, 0.4416, 0.7559], ["O", "1a", 0.0843, 0.9928, 0.6731], ["O", "1a", 0.2833, 0.8192, 0.148], ["O", "1a", 0.2966, 0.4114, 0.1118], ["O", "1a", 0.505, 0.8003, 0.4835], ["O", "1a", 0.5048, 0.239, 0.5341], ["O", "1a", 0.7024, 0.6353, 0.9592], ["O", "1a", 0.7303, 0.2123, 0.9125], ["O", "1a", 0.8771, 0.0101, 0.32], ["O", "1a", 0.8776, 0.5833, 0.2837]], "relaxed_in": "r²SCAN+U (U = 2.4 eV on Ni)", "starting_structure": "a calculated one from the Materials Project"}, "ground_state": {"method": "r²SCAN+U", "program": "our DFT code", "energy_above_hull_meV_per_atom": 11, "magnetic_order": "ferromagnetic", "kind_of_order_is_decided_in_this_method": false}, "notes_on_the_results": {"notes": ["The remaining notes are on the crystal's structure and ground state.", "Learned potentials relaxed some other structures of this formula and put them higher, and DFT didn't calculate them, so one may still be lower.", "The magnetic order is undecided, since the lowest states are too close to rank with confidence.", "The gap depends on the order: in r²SCAN+U and on the same k-points, another state, with opposed spins and no net moment, has a gap that is 0.13 eV wider."]}, "run_times": {"this_property": ["Our DFT code, r²SCAN+U single point with Bader charges (19 atoms, 240 k-points, spin-polarised): 3.1 min on 16 vCPUs (Intel Xeon)."]}}